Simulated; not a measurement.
{"formula": "CsNaAu2", "space_group": "Pnma", "property": "Bader charges", "method": {"name": "r²SCAN, with Bader's analysis of the density", "program": "our DFT code", "known_error": "In our tests on over 100 crystals, our DFT code's and VASP's mean charges of an element differed by 0.01 e in the median, and by about 0.3 e at most, in perchlorates, where our DFT code's match a calculation with all the electrons."}, "notes": ["Sites are numbered by element in the order of the structure's list, and are given only where an element's atoms differ by 0.05 e or more.", "A Bader charge is not an oxidation state: in a salt it's usually smaller, and in an alloy it also counts how the atoms share the space.", "Our own script averages the atoms' charges, and gives any maximum of the density on a bond between two like atoms of a non-metal or metalloid to those atoms.", "The values leave out spin–orbit coupling.", "The remaining notes are on the crystal's structure and ground state.", "In an intermetallic compound, boride, carbide or silicide of a transition metal, the gap in r²SCAN can be too wide as well as too narrow."], "values": {"mean_charges_e": {"Cs": 0.75, "Na": 0.81, "Au": -0.78}, "charges_of_unlike_sites_e": {"Au1": -0.74, "Au2": -0.81}, "mean_basin_volumes_Å3": {"Cs": 37.9, "Na": 10.7, "Au": 40.1}}, "structure": {"cell": {"a": 8.878, "b": 4.79, "c": 12.118}, "sites": [["Cs", "4c", 0.1297, 0.25, 0.1231], ["Na", "4c", 0.4987, 0.25, 0.8919], ["Au", "4c", 0.1772, 0.25, 0.8169], ["Au", "4c", 0.2075, 0.25, 0.4129]], "relaxed_in": "r²SCAN", "starting_structure": "a calculated one from the Alexandria database"}, "ground_state": {"method": "r²SCAN", "program": "our DFT code", "energy_above_hull_meV_per_atom": 33, "magnetic_order": "none"}, "run_times": {"this_property": ["Our DFT code, r²SCAN single point with Bader charges (16 atoms, 72 k-points): 64 s on 4 vCPUs (Intel Xeon)."]}}